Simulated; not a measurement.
{"formula": "NbON", "space_group": "C2/m", "property": "refractive index and optical absorption", "method": {"name": "r²SCAN by independent particles, moved to HSE06's gap, without excitons, local fields, phonons or spin–orbit coupling", "program": "dft", "known_error": "In our tests on 54 crystals with direct gaps over 1.2 eV, it missed the refractive index measured below the gap by 3% on average, while Abbe numbers were about a quarter too high, and absorption near the edge was often only half the measured."}, "notes": ["The onsets share the error of HSE06's gap. In our tests on 25 oxides of early transition metals to which it gave 2 to 4 eV, HSE06 missed the measured gap, mostly an edge of absorption, by 0.4 eV on average, and was usually too wide.", "Coordinates of k are in the reciprocal axes of the conventional cell.", "The remaining notes are on the crystal's structure and ground state.", "The gap in r²SCAN is typically 20 to 30% too narrow, by our tests."], "values": {"refractive_index_at_long_wavelengths": 2.69, "electronic_permittivity": 7.24, "refractive_index_at_589_nm": 2.91, "refractive_index_at_589_nm_by_polarisation": {"perpendicular to the ab plane": 2.71, "along b": 2.88, "along a": 3.12}, "birefringence_at_long_wavelengths": 0.293, "birefringence_at_589_nm": 0.405, "abbe_number": 8.7, "onset_of_direct_absorption_at_1_per_μm_eV": 2.9, "onset_above_band_gap_eV": 0.21, "onset_of_direct_absorption_at_10_per_μm_eV": 3.06, "direct_absorption_at_589_nm_per_μm": 0, "efficiency_of_an_ideal_solar_cell_0.5_μm_thick_by_direct_absorption_percent": 5.3}, "structure": {"cell": {"a": 13.064, "b": 3.852, "c": 6.778, "beta": 107.85}, "sites": [["Nb", "4i", 0.1041, 0, 0.216], ["Nb", "4i", 0.1863, 0, 0.8095], ["O", "4i", 0.1414, 0, 0.5084], ["O", "4i", 0.3665, 0, 0.7907], ["N", "4i", 0.053, 0, 0.8611], ["N", "4i", 0.2583, 0, 0.1464]], "relaxed_in": "r²SCAN", "starting_structure": "a calculated one from the Materials Project"}, "ground_state": {"method": "r²SCAN", "program": "dft", "energy_above_hull_meV_per_atom": 58, "magnetic_order": "none"}, "notes_on_the_results": {"notes": ["Every transition is moved up by 0.71 eV, which makes the least direct gap 2.89 eV, as in HSE06. The band gap in HSE06 is 2.69 eV, and without phonons nothing is absorbed between the two.", "The transition across r²SCAN's least direct gap, at the zone-boundary point k = (1, 0, 0), is weak: its Kane energy 2|p|²/m is 0.59 eV, as a mean over polarisations. The first transition at that point whose mean Kane energy is 1 eV or more lies 0.17 eV higher.", "Some polarisation reaches 1 per μm at 2.89 eV, and at 3.23 eV all of them do, a spread of 0.35 eV. The first polarisation lies at 11° from a and the last along c, 59° apart.", "Up to 10 eV, the mean ε₂, smoothed by 0.1 eV, has peaks of 5.9 at 3.5 eV, 11 at 4.8 eV and 5.8 at 9.3 eV.", "Sunlight (AM1.5G) offers 4.1 mA/cm² above the band gap of 2.69 eV, of which a film 500 nm thick on a mirror, with no reflection at its front, absorbs 2.4 by direct transitions. With only the radiative loss of a perfect absorber with that gap, a film's efficiency would be 5.3%.", "The remaining notes are on the crystal's structure and ground state.", "The crystal lies 58 meV per atom above another structure of this formula, a measured one (COD 1525453) in space group P2_1/c."]}, "run_times": {"this_property": ["HSE06 single point with band energies (12 atoms, 72 k-points, bands at 5 k-points): 18 s on 16 vCPUs (AMD EPYC).", "r²SCAN single point with independent-particle optics (12 atoms, 108 k-points, 104 bands, k·p interpolation between the k-points): 46 s on 4 vCPUs (Intel Xeon).", "r²SCAN single point with independent-particle optics (12 atoms, 108 k-points, 1 k-point for the optics, 38 empty bands): 17 s on 4 vCPUs (Intel Xeon).", "Together these used 9.0 vCPU-minutes."]}}